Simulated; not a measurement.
{"formula": "NaTiS2", "space_group": "R-3m", "property": "surface energy and work function", "of": {"face": "(1 0 -1 4)", "termination": "S, with NaTi at 0.13 Å beneath it as cut"}, "method": {"name": "r²SCAN on a slab", "program": "dft", "known_error": "In our r²SCAN tests on four faces of Fe and Ni, work functions were 0.25 to 1.0 eV too low, and Fe's mean surface energy matched measurement; other magnets' are untested."}, "notes": ["The slab was started in the crystal's magnetic order, and no other was tried at the face.", "The surface stress is rough: in our test on one face of a metal, it went from 0.8 to 1.9 N/m with the mesh and the thickness.", "The moments are sizes, for each element's outermost atoms, however deep those lie. Each is within a sphere whose radius is about 0.4 of its atom's shortest bond, so a change in that bond at the face changes the value by that alone.", "The cut breaks 7.2 Na–S (2.81 Å) and 7.2 Ti–S (2.50 Å) bonds per nm², for the two new faces together.", "The slab is bare and stoichiometric. A learned potential (PET-OMat) chose its cut and starting positions, from which r²SCAN relaxed it. A reconstruction may have been missed, and no other thickness was tried.", "The remaining notes are on the crystal's structure and ground state.", "Without a U, r²SCAN can turn an insulating sulfide or selenide with moments into a metal, as r²SCAN did GaV₄S₈ in our tests, though most such metals had no gap in HSE06 either.", "r²SCAN can give a metal moments that are too large, or that the real one lacks, and can choose the wrong order."], "caution": "Some of these results are doubtful; see the notes after them.", "structure": {"cell": {"a": 3.587, "c": 19.765}, "sites": [["Na", "3a", 0, 0, 0], ["Ti", "3b", 0, 0, 0.5], ["S", "6c", 0, 0, 0.2374]], "relaxed_in": "r²SCAN", "starting_structure": "a calculated one from the Materials Project", "slab": {"atoms": 32, "thickness_A": 10.5, "surface_cell": {"a": 3.59, "b": 15.56, "gamma": 90.0}}}, "values": {"surface_energy_J_per_m2": 0.37, "work_function_eV": 3.79, "tensile_surface_stress_averaged_over_directions_N_per_m": 1.1, "outer_atoms_move_out_from_slab_middle_A": {"S": 0.09}, "moment_within_spheres_of_topmost_atoms_μB": {"Ti": 0.66}, "their_moment_within_spheres_in_the_crystal_μB": {"Ti": 0.77}}, "ground_state": {"method": "r²SCAN", "program": "dft", "energy_above_hull_meV_per_atom": 0, "magnetic_order": "antiferromagnetic", "kind_of_order_is_decided_in_this_method": false}, "notes_on_the_results": {"notes": ["Those differ slightly, which adds to the error of any difference between the runs, and can by itself fail a check.", "The atoms of so soft a crystal can stay where the learned potential left them, with forces under the limit, so the outer atoms' moves are unsure.", "The remaining notes are on the crystal's structure and ground state.", "The magnetic order is undecided, since the lowest states are too close to rank with confidence.", "The Ti ions lie on a symmetry axis and, by a rough count from the net moment, may have their d level partly filled, and no run started from a Jahn–Teller distortion that alternates from ion to ion. So r²SCAN could have missed a gap that needs such a distortion, or an order of the orbitals or charges."]}, "run_times": {"this_property": ["The learned potential PET-OMat, first guess at the structure, which DFT may not use (8 atoms): 7 s on 4 vCPUs (AMD EPYC).", "The learned potential PET-OMat, screening and relaxations of candidate slabs, 3 runs (at most 96 atoms): from 24 s (1 face) to 4.8 min (13 faces) on 16 vCPUs (AMD EPYC), summing to 6.3 min.", "r²SCAN relaxation in a fixed cell, 2 runs (spin-polarised, cell with vacuum): 52 s (32 atoms, 33 k-points, 8 steps) and 6.2 min (64 atoms, 18 k-points, 10 steps) on 16 vCPUs (AMD EPYC).", "r²SCAN single point, 5 runs (spin-polarised): from 43 s (32 atoms, 64 k-points, cell with vacuum) to 5.0 min (64 atoms, 40 k-points, cell with vacuum) on 16 vCPUs (AMD EPYC), summing to 9.1 min.", "r²SCAN relaxation in a fixed cell (16 atoms, 66 k-points, spin-polarised, cell with vacuum, 6 steps): 6.2 min on 16 vCPUs (AMD EPYC).", "r²SCAN single point (16 atoms, 144 k-points, spin-polarised, cell with vacuum): 3.9 min on 16 vCPUs (AMD EPYC).", "Together these used 8.7 vCPU-hours.", "These runs were for 3 cuts of its faces together."]}}